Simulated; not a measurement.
{"series": "Ions by the loss of Cl from CClBrₙI, in the gas", "what_changes": "the number of Br ligands, n", "about": "These values are gathered from the members' own records, and the series may have further members that aren't given here. A pair of members is compared in the methods that have both. The methods disagree on it if two put it in opposite orders, each by more than any stated margin, and it's otherwise too close to tell if one is within that margin. Signs are counted likewise. A percentage is null where the mean size is within the margin. Agreement between methods doesn't show that they're right.", "quantities": [{"quantity": "the threshold at 0 K of dissociative attachment, with the electron on what is lost, in eV", "methods_and_checks": ["A threshold is the least energy that an electron has to bring for the parts at rest, with no barrier or resonance calculated, and a negative one means that the step gives out energy. Single points in PySCF, in a triple-zeta basis with diffuse functions (quadruple zeta for CCSD(T)), on ωB97X-D3(BJ) structures, with a shared spin–orbit shift and, unless the value is vertical, zero-point energy. A member may never have been made. Each ion has the lowest form that any start reached. Other isomers weren't searched for, and may lie lower. Thresholds of attachment aren't checked against measurements."], "members": [{"member": "e⁻ + CClI → CI + Cl⁻", "ωB97M-V": -0.13, "PBE0-D3(BJ)": -0.07, "r²SCAN-D4": -0.13, "B2GP-PLYP-D3(BJ)": -0.19, "CCSD(T)": -0.2}, {"member": "e⁻ + CClBrI → CBrI + Cl⁻", "ωB97M-V": -0.5, "PBE0-D3(BJ)": -0.28, "r²SCAN-D4": -0.41, "B2GP-PLYP-D3(BJ)": -0.45, "CCSD(T)": -0.6}, {"member": "e⁻ + CClBr2I → CBr2I + Cl⁻", "ωB97M-V": -0.67, "PBE0-D3(BJ)": -0.75, "r²SCAN-D4": -0.88, "B2GP-PLYP-D3(BJ)": -0.69, "CCSD(T)": -0.67}], "agreement": {"margin": 0.05, "all methods": {"on_each_member's_sign": {"agree": 3, "disagree": 0}, "on_each_pair's_order": {"agree": 3, "disagree": 0}}, "PBE0-D3(BJ) against ωB97M-V": {"on_each_member's_sign": {"agree": 3, "disagree": 0}, "on_each_pair's_order": {"agree": 3, "disagree": 0}, "mean_difference": 0.0667, "mean_absolute_difference_as_percent_of_the_mean_size": 27.7, "mean_absolute_difference_in_changes_between_members_as_percent_of_their_mean_size": 55.6}, "r²SCAN-D4 against ωB97M-V": {"on_each_member's_sign": {"agree": 3, "disagree": 0}, "on_each_pair's_order": {"agree": 3, "disagree": 0}, "mean_difference": -0.04, "mean_absolute_difference_as_percent_of_the_mean_size": 23.1, "mean_absolute_difference_in_changes_between_members_as_percent_of_their_mean_size": 55.6}, "B2GP-PLYP-D3(BJ) against ωB97M-V": {"on_each_member's_sign": {"agree": 3, "disagree": 0}, "on_each_pair's_order": {"agree": 3, "disagree": 0}, "mean_difference": -0.01, "mean_absolute_difference_as_percent_of_the_mean_size": 10.0, "mean_absolute_difference_in_changes_between_members_as_percent_of_their_mean_size": 20.4}, "CCSD(T) against ωB97M-V": {"on_each_member's_sign": {"agree": 3, "disagree": 0}, "on_each_pair's_order": {"agree": 3, "disagree": 0}, "mean_difference": -0.0567, "mean_absolute_difference_as_percent_of_the_mean_size": 13.1, "mean_absolute_difference_in_changes_between_members_as_percent_of_their_mean_size": 18.5}}}, {"quantity": "the threshold at 0 K of dissociative ionisation, in eV", "methods_and_checks": ["A threshold is the least energy that an electron has to bring for the parts at rest, with no barrier or resonance calculated, and a negative one means that the step gives out energy. Single points in PySCF, in a triple-zeta basis with diffuse functions (quadruple zeta for CCSD(T)), on ωB97X-D3(BJ) structures, with a shared spin–orbit shift and, unless the value is vertical, zero-point energy. A member may never have been made. Each ion has the lowest form that any start reached. Other isomers weren't searched for, and may lie lower. The check that follows covers only the members that are marked as within it. On 16 measured thresholds of dissociative ionisation (of halomethanes, three hydrides and three carbonyls), ωB97M-V is off by a mean of 0.25 eV (2.1%), which passes the limit of 3% that was set beforehand, as do its trends."], "members": [{"member": "e⁻ + CClI → CI⁺ + Cl + 2 e⁻", "note": "It's within the check.", "ωB97M-V": 12.01, "PBE0-D3(BJ)": 12.17, "r²SCAN-D4": 12.16, "B2GP-PLYP-D3(BJ)": 11.79, "CCSD(T)": 11.71}, {"member": "e⁻ + CClBrI → CBrI⁺ + Cl + 2 e⁻", "ωB97M-V": 11.55, "PBE0-D3(BJ)": 11.53, "r²SCAN-D4": 11.41, "B2GP-PLYP-D3(BJ)": 11.36, "CCSD(T)": 11.39}, {"member": "e⁻ + CClBr2I → CBr2I⁺ + Cl + 2 e⁻", "note": "It's within the check.", "ωB97M-V": 10.6, "PBE0-D3(BJ)": 10.47, "r²SCAN-D4": 10.34, "B2GP-PLYP-D3(BJ)": 10.41, "CCSD(T)": 10.54}], "agreement": {"margin": 0.05, "all methods": {"on_each_member's_sign": {"agree": 3, "disagree": 0}, "on_each_pair's_order": {"agree": 3, "disagree": 0}}, "PBE0-D3(BJ) against ωB97M-V": {"on_each_member's_sign": {"agree": 3, "disagree": 0}, "on_each_pair's_order": {"agree": 3, "disagree": 0}, "mean_difference": 0.00333, "mean_absolute_difference_as_percent_of_the_mean_size": 0.9, "mean_absolute_difference_in_changes_between_members_as_percent_of_their_mean_size": 20.6}, "r²SCAN-D4 against ωB97M-V": {"on_each_member's_sign": {"agree": 3, "disagree": 0}, "on_each_pair's_order": {"agree": 3, "disagree": 0}, "mean_difference": -0.0833, "mean_absolute_difference_as_percent_of_the_mean_size": 1.6, "mean_absolute_difference_in_changes_between_members_as_percent_of_their_mean_size": 29.1}, "B2GP-PLYP-D3(BJ) against ωB97M-V": {"on_each_member's_sign": {"agree": 3, "disagree": 0}, "on_each_pair's_order": {"agree": 3, "disagree": 0}, "mean_difference": -0.2, "mean_absolute_difference_as_percent_of_the_mean_size": 1.8, "mean_absolute_difference_in_changes_between_members_as_percent_of_their_mean_size": 2.1}, "CCSD(T) against ωB97M-V": {"on_each_member's_sign": {"agree": 3, "disagree": 0}, "on_each_pair's_order": {"agree": 3, "disagree": 0}, "mean_difference": -0.173, "mean_absolute_difference_as_percent_of_the_mean_size": 1.5, "mean_absolute_difference_in_changes_between_members_as_percent_of_their_mean_size": 17.0}}}, {"quantity": "the threshold at 0 K of dissociative attachment, with the electron on what remains, in eV", "methods_and_checks": ["A threshold is the least energy that an electron has to bring for the parts at rest, with no barrier or resonance calculated, and a negative one means that the step gives out energy. Single points in PySCF, in a triple-zeta basis with diffuse functions (quadruple zeta for CCSD(T)), on ωB97X-D3(BJ) structures, with a shared spin–orbit shift and, unless the value is vertical, zero-point energy. A member may never have been made. Each ion has the lowest form that any start reached. Other isomers weren't searched for, and may lie lower. Thresholds of attachment aren't checked against measurements."], "members": [{"member": "e⁻ + CClI → CI⁻ + Cl", "ωB97M-V": 1.7, "PBE0-D3(BJ)": 1.64, "r²SCAN-D4": 1.57, "B2GP-PLYP-D3(BJ)": 1.61, "CCSD(T)": 1.63}, {"member": "e⁻ + CClBrI → CBrI⁻ + Cl", "ωB97M-V": 1.02, "PBE0-D3(BJ)": 1.06, "r²SCAN-D4": 0.92, "B2GP-PLYP-D3(BJ)": 0.96, "CCSD(T)": 0.86}, {"member": "e⁻ + CClBr2I → CBr2I⁻ + Cl", "ωB97M-V": 0.6, "PBE0-D3(BJ)": 0.55, "r²SCAN-D4": 0.36, "B2GP-PLYP-D3(BJ)": 0.52, "CCSD(T)": 0.43}], "agreement": {"margin": 0.05, "all methods": {"on_each_member's_sign": {"agree": 3, "disagree": 0}, "on_each_pair's_order": {"agree": 3, "disagree": 0}}, "PBE0-D3(BJ) against ωB97M-V": {"on_each_member's_sign": {"agree": 3, "disagree": 0}, "on_each_pair's_order": {"agree": 3, "disagree": 0}, "mean_difference": -0.0233, "mean_absolute_difference_as_percent_of_the_mean_size": 4.5, "mean_absolute_difference_in_changes_between_members_as_percent_of_their_mean_size": 9.1}, "r²SCAN-D4 against ωB97M-V": {"on_each_member's_sign": {"agree": 3, "disagree": 0}, "on_each_pair's_order": {"agree": 3, "disagree": 0}, "mean_difference": -0.157, "mean_absolute_difference_as_percent_of_the_mean_size": 14.2, "mean_absolute_difference_in_changes_between_members_as_percent_of_their_mean_size": 12.7}, "B2GP-PLYP-D3(BJ) against ωB97M-V": {"on_each_member's_sign": {"agree": 3, "disagree": 0}, "on_each_pair's_order": {"agree": 3, "disagree": 0}, "mean_difference": -0.0767, "mean_absolute_difference_as_percent_of_the_mean_size": 6.9, "mean_absolute_difference_in_changes_between_members_as_percent_of_their_mean_size": 2.7}, "CCSD(T) against ωB97M-V": {"on_each_member's_sign": {"agree": 3, "disagree": 0}, "on_each_pair's_order": {"agree": 3, "disagree": 0}, "mean_difference": -0.133, "mean_absolute_difference_as_percent_of_the_mean_size": 12.0, "mean_absolute_difference_in_changes_between_members_as_percent_of_their_mean_size": 9.1}}}]}